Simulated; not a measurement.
{"formula": "Tm2GeAt2", "space_group": "P-3m1", "property": "effective masses", "method": {"name": "r²SCAN+rVV10 without spin–orbit coupling or phonons, as the bare bands' conductivity masses, averaged over each edge's carriers at 300 K", "program": "Our DFT code and BoltzTraP2 26.3.1", "known_error": "We have no test with 4f electrons in the core, and in our tests on two lead chalcogenides, of whose gaps spin–orbit coupling takes much, masses without it were about four times the measured ones or more."}, "notes": ["A carrier's mass is the harmonic mean over directions.", "The distance to the next band is the least at one k-point, among the states within 0.1 eV of the edge.", "Spin–orbit coupling on its heavy atoms can change the masses markedly.", "Real 4f levels, which are left out, can lie within the gap, and then take the place of a band edge.", "Spin–orbit coupling splits a degenerate valence top, and can make the holes' density-of-states mass lighter.", "The remaining notes are on the crystal's structure and ground state.", "Nearly all the compounds of At from which the hull is built are copies of like elements' compounds, so a missing competing phase is likelier than usual.", "Tm is calculated as trivalent, with its 4f electrons held in the core, so their moment and levels are left out. Its PAW file is pslibrary's, regenerated with an added f projector that was set by agreement with VASP."], "caution": "Some of these results are doubtful; see the notes after them.", "values": {"electron_mass_mₑ": 0.34, "electron_masses_by_direction_mₑ": {"in the ab plane": 0.24, "along c": 1.7}, "electron_density_of_states_mass_mₑ": 1.2, "effective_density_of_conduction_states_at_300_K_per_cm3": 3.5e+19, "conduction_bottom_at": "M", "distance_to_the_next_conduction_band_eV": 2.53, "hole_mass_mₑ": 0.69, "hole_masses_by_direction_mₑ": {"in the ab plane": 0.48, "along c": 4.8}, "hole_density_of_states_mass_mₑ": 1.4, "effective_density_of_valence_states_at_300_K_per_cm3": 4.1e+19, "valence_top_at": "Γ", "distance_to_the_next_valence_band_eV": 0.0}, "structure": {"cell": {"a": 4.189, "c": 10.717}, "sites": [["Tm", "2d", "1/3", "2/3", 0.1391], ["Ge", "1a", 0, 0, 0], ["At", "2d", "1/3", "2/3", 0.666]], "relaxed_in": "r²SCAN+rVV10", "starting_structure": "a guess, made by putting other elements into another crystal's structure, with its cell estimated from like compounds, by learned potentials and a fit to DFT's volumes"}, "ground_state": {"method": "r²SCAN+rVV10", "program": "our DFT code", "energy_above_hull_meV_per_atom": 0, "magnetic_order_without_4f_moments": "none"}, "notes_on_the_results": {"notes": ["Two bands meet at the valence top, to within 5 meV.", "Spin–orbit coupling, which is left out, may take much of so narrow a gap or invert it, which would make these masses false.", "The remaining notes are on the crystal's structure and ground state.", "Tm's empty 4f level may really lie below the conduction band, and narrow the gap. Spin–orbit coupling, left out unless a result names it, is strong in At. In our r²SCAN tests it raised four astatides' formation energies by 0.2 eV per At atom, lowered KAtF₄'s by as much, and narrowed the astatides' gaps by up to 0.9 eV.", "A further run in VASP shows that spin–orbit coupling may open, close or invert a gap in the ground state.", "In r²SCAN+rVV10, a gap as narrow as this crystal's is often half the real one, or less."]}, "run_times": {"this_property": ["Our DFT code, r²SCAN+rVV10 single point with band energies, 2 runs (5 atoms, 144 k-points): 23 s (bands at 50 k-points) and 38 s (bands at 169 k-points) on 4 vCPUs (Intel Xeon).", "Our DFT code, r²SCAN+rVV10 single point with band energies, 4 runs (5 atoms, 144 k-points): from 7 s (bands at 320 k-points) to 13 s (bands at 248 k-points) on 16 vCPUs, summing to 42 s.", "BoltzTraP2, band interpolation and Boltzmann transport (5 atoms, 3 bands, 677 irreducible k-points): 42 s on 4 vCPUs (AMD EPYC).", "Together these used 18 vCPU-minutes."]}}